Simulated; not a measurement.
{"formula": "RbHgF3", "space_group": "Pm-3m", "property": "band gap", "method": {"name": "HSE06, without phonons or spin–orbit coupling, but for the values that name the coupling", "program": "dft", "known_error": "In our tests on 150 semiconductors to which it gave 1 to 4 eV, HSE06 missed the measured gap by 0.3 eV on average, and was up to about 1 eV too narrow in ionic ones."}, "notes": ["The change that spin–orbit coupling makes to the gap is from HSE06 made self-consistent with it.", "In our tests on 16 gaps under 4 eV, HSE06 with the coupling was 0.2 eV narrower than measured on average, and it can be 1 eV narrower in an ionic crystal.", "The remaining notes are on the crystal's structure and ground state.", "A real form can lie above another if it is made at high pressure or temperature. DFT can also misrank two forms, as r²SCAN puts rutile above anatase, and hcp Co above bcc."], "caution": "The crystal's structure or ground state is in some doubt; see the notes after the results.", "structure": {"cell": {"a": 4.539}, "sites": [["Rb", "1a", 0, 0, 0], ["Hg", "1b", 0.5, 0.5, 0.5], ["F", "3c", 0, 0.5, 0.5]], "relaxed_in": "r²SCAN", "starting_structure": "a measured one from the Crystallography Open Database"}, "values": {"band_gap_eV": 2.33, "gap_type": "indirect", "valence_top_at": "M", "conduction_bottom_at": "Γ", "least_direct_gap_eV": 5.16, "least_direct_gap_at": "Γ", "band_gap_with_spin_orbit_eV": 2.21, "least_direct_gap_with_spin_orbit_eV": 5.13}, "ground_state": {"method": "r²SCAN", "program": "dft", "energy_above_hull_meV_per_atom": 11, "band_gap_eV": 1.13, "band_gap_with_spin_orbit_eV": 1.01, "magnetic_order": "none"}, "notes_on_the_results": {"notes": ["The remaining notes are on the crystal's structure and ground state.", "The crystal lies 11 meV per atom above another structure of this formula, one built by analogy with a form of KCdF₃, in space group Pnma."]}, "run_times": {"this_property": ["HSE06 single point (5 atoms, 256 k-points): 9 s on 16 vCPUs (AMD EPYC).", "HSE06 single point with band energies (5 atoms, 54 k-points, bands at 1 k-point): 7 s on 16 vCPUs (AMD EPYC).", "HSE06+SOC single point with band energies (5 atoms, 54 k-points, bands at 1 k-point): 29 s on 16 vCPUs (AMD EPYC).", "Together these used 12 vCPU-minutes."]}}